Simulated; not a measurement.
{"formula": "FeP4", "space_group": "P2_1/c", "property": "the band gap in LAK, TASK, mTASK or HLE17, semilocal stand-ins for a hybrid", "method": {"name": "a meta-GGA made for gaps, starting from the crystal as relaxed in r²SCAN", "program": "VASP 6.6.1", "settings": {"functional": "HLE17"}, "run_in": "HLE17", "in_general": "Each meta-GGA is self-consistent on the ground state's structure and magnetic order, without spin–orbit coupling. Against measured gaps, our mean signed errors for s–p semiconductors and for insulators over 4.5 eV were: TASK +0.1 and −0.5 eV, mTASK +0.4 and +0.5, LAK −0.2 and −2.4, HLE17 −0.3 and −1.7, and r²SCAN −0.6 and −2.5. All were low for oxides with empty d shells, and TASK averaged −0.7 in oxides and fluorides. VASP gives the levels, and our own scripts find the band edges. Any check in GPAW calls Libxc through a wrapper of our own for LAK and HLE17, and makes some of its PAW files afresh.", "caveats": ["HLE17's authors scaled its exchange and correlation empirically, partly to match semiconductors' measured band gaps, and this crystal may have been among those used."]}, "structure": {"cell": {"a": 4.615, "b": 13.641, "c": 6.997, "beta": 101.57}, "sites": [["Fe", "2a", 0, 0, 0], ["Fe", "4e", 0.1426, 0.1695, 0.3812], ["P", "4e", 0.0725, 0.7249, 0.8644], ["P", "4e", 0.1961, 0.5535, 0.2506], ["P", "4e", 0.2636, 0.6129, 0.6953], ["P", "4e", 0.3455, 0.1072, 0.1465], ["P", "4e", 0.3686, 0.056, 0.5706], ["P", "4e", 0.4927, 0.2195, 0.9686]], "relaxed_in": "r²SCAN", "starting_structure": "a calculated one from the Materials Project"}, "values": {"band_gap_in_HLE17_in_eV": 1.28, "excess_of_the_least_direct_gap_over_the_band_gap_in_HLE17_in_eV": 0.01}, "notes_on_the_results": {"notes": ["Band gap in HLE17, by VASP, on the structure that r²SCAN gave: 1.28 eV, indirect, from a point near k = (0.22, 0, −0.38) to a point near k = (0.22, 0, −0.27). At their nearest, the two edges' k-points lie 0.10 Å⁻¹ apart. The least direct gap is 1.29 eV, at the zone-boundary point k = (0.5, 0, 0). Here k is in the reciprocal axes of the conventional cell.", "Band gap in r²SCAN itself, by our DFT code in the ground state: 1.23 eV, indirect, from a point near k = (0.18, 0, −0.43) to a point near k = (0.22, 0, −0.28)."]}, "run_times": {"this_calculation": ["VASP, HLE17 ground state and band-edge search (30 atoms, 20 k-points): 40 min on 16 vCPUs (AMD EPYC)."]}}